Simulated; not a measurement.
{"formula": "Cu3Ti2Nb2O12", "space_group": "C2/m", "property": "refractive index and optical absorption", "method": {"name": "r²SCAN by independent particles, moved to HSE06's gap, without excitons, local fields, phonons or spin–orbit coupling", "program": "dft", "known_error": "We have no test on magnets, and in our tests on 54 other crystals with direct gaps over 1.2 eV, it missed the refractive index measured below the gap by 3% on average."}, "notes": ["The onsets share the error of HSE06's gap. In our tests on nine magnetic oxides of copper, HSE06's gap was always wider than the measured one, by 1.4 eV on average.", "The remaining notes are on the crystal's structure and ground state.", "r²SCAN can choose the wrong magnetic order, or give one to a crystal that really has none."], "caution": "Some of these results are doubtful; see the notes after them.", "values": {"refractive_index_at_long_wavelengths": 2.38, "electronic_permittivity": 5.65, "refractive_index_at_589_nm": 2.49, "refractive_index_at_589_nm_by_polarisation": {"nearly perpendicular to the ab plane": 2.48, "along b": 2.5, "at 3° from a": 2.5}, "birefringence_at_long_wavelengths": 0.015, "birefringence_at_589_nm": 0.02, "abbe_number": 15, "onset_of_direct_absorption_at_1_per_μm_eV": 3.39, "onset_above_band_gap_eV": 0.38, "onset_of_direct_absorption_at_10_per_μm_eV": 3.5, "direct_absorption_at_589_nm_per_μm": 0, "efficiency_of_an_ideal_solar_cell_0.5_μm_thick_by_direct_absorption_percent": 1.9}, "structure": {"cell": {"a": 10.455, "b": 7.441, "c": 7.432, "beta": 134.66}, "sites": [["Cu", "2a", 0, 0, 0], ["Cu", "2b", 0, 0.5, 0], ["Cu", "2c", 0, 0, 0.5], ["Ti", "4e", 0.25, 0.25, 0], ["Nb", "4f", 0.25, 0.25, 0.5], ["O", "4i", 0.3158, 0, 0.0038], ["O", "4i", 0.3207, 0, 0.6322], ["O", "8j", 0.0005, 0.1882, 0.6823], ["O", "8j", 0.1883, 0.1819, 0.1878]], "relaxed_in": "r²SCAN", "starting_structure": "a calculated one from the Materials Project"}, "ground_state": {"method": "r²SCAN", "program": "dft", "energy_above_hull_meV_per_atom": 31, "magnetic_order": "antiferromagnetic"}, "notes_on_the_results": {"notes": ["Every transition is moved up by 1.95 eV, which makes the least direct gap 3.16 eV, as in HSE06. The band gap in HSE06 is 3.01 eV, and without phonons nothing is absorbed between the two.", "The transition across r²SCAN's least direct gap is forbidden or nearly so: its Kane energy 2|p|²/m is under 0.01 eV. The first transition at that point whose mean Kane energy is 1 eV or more lies 1.96 eV higher.", "The polarisations' onsets lie close together: their spread, from where one reaches 1 per μm to where all do, is 0.07 eV.", "Up to 10 eV, the mean ε₂, smoothed by 0.1 eV, has peaks of 4.1 at 3.6 eV and 8.5 at 5.9 eV.", "Sunlight (AM1.5G) offers 1.8 mA/cm² above the band gap of 3.01 eV, of which a film 500 nm thick on a mirror, with no reflection at its front, absorbs 0.8 by direct transitions. With only the radiative loss of a perfect absorber with that gap, a film's efficiency would be 1.9%. That is as uncertain as the absorption near the edge.", "The shift exceeds the gap that it corrects, so the strength of the absorption near the edge is uncertain. Where that absorption is strong, the index is uncertain too, even at long wavelengths. In a magnet one shift for all transitions is crude, and those within an ion's own shell, which colour many such crystals, are missing.", "The remaining notes are on the crystal's structure and ground state.", "Without a U, the gap in r²SCAN of a compound with moments on an open d shell can be several times too narrow."]}, "run_times": {"this_property": ["HSE06 single point with band energies (38 atoms, 3×3×3 k-mesh, bands at 7 k-points, spin-polarised): 84 s on 32 vCPUs (AMD EPYC).", "r²SCAN single point with independent-particle optics (38 atoms, 96 k-points, 48-point k-mesh for the optics, 316 bands, k·p interpolation between the k-points, spin-polarised): 2.4 min on 16 vCPUs (AMD EPYC).", "r²SCAN single point with independent-particle optics (38 atoms, 96 k-points, 1 k-point for the optics, 87 empty bands, spin-polarised): 56 s on 16 vCPUs (AMD EPYC).", "Together these used 99 vCPU-minutes."]}}